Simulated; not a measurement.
{"formula": "KCuTe", "space_group": "P6_3/mmc", "property": "electronic permittivity and Born charges", "method": {"name": "HSE06 perturbation theory, with the ions held, on the structure from r²SCAN+rVV10", "program": "dft", "known_error": "In our tests of HSE06 on 19 crystals without moments, the electronic permittivity was typically 2% from the measured one, and at worst 35% too low."}, "notes": ["The indices and the reflectance, at normal incidence, hold well below the gap and above the vibrations, and the polarisability is by Clausius and Mossotti's relation. A single permittivity is a mean over directions, and the single index and the reflectance follow from the mean electronic permittivity. The principal indices are listed lowest first, and the birefringence is their spread.", "Tensors have x along a and y in the plane of a and b, and a Born tensor is that of the atom at its site's listed position, with a row for each direction of the field.", "The structure's stability wasn't tested in HSE06.", "The values leave out spin–orbit coupling.", "The remaining notes are on the crystal's structure and ground state.", "r²SCAN+rVV10 puts Cu's and Ag's filled d levels too high, so such a compound's gap is typically 0.6 to 1.1 eV too narrow, and can close.", "With spin–orbit coupling a gap in r²SCAN+rVV10 is usually too narrow, so it needn't be nearer the real one than the gap without."], "caution": "Some of these results are doubtful; see the notes after them.", "structure": {"cell": {"a": 4.424, "c": 9.887}, "sites": [["K", "2a", 0, 0, 0], ["Cu", "2c", "1/3", "2/3", 0.25], ["Te", "2d", "1/3", "2/3", 0.75]], "relaxed_in": "r²SCAN+rVV10", "starting_structure": "a measured one from the Crystallography Open Database"}, "values": {"electronic_permittivity": 5.71, "refractive_index": 2.39, "principal_refractive_indices": [1.964, 2.576, 2.576], "birefringence": 0.612, "reflectance_below_the_gap": 0.168, "electronic_polarisability_Å3_per_formula_unit": 12.2, "electronic_permittivity_tensor": [[6.63, 0, 0], [0, 6.63, 0], [0, 0, 3.86]], "born_charges_e": [{"site": "K", "mean": 1.15, "tensor": [[1.03, 0, 0], [0, 1.03, 0], [0, 0, 1.4]]}, {"site": "Cu", "mean": 0.64, "tensor": [[1.04, 0, 0], [0, 1.04, 0], [0, 0, -0.17]]}, {"site": "Te", "mean": -1.79, "tensor": [[-2.07, 0, 0], [0, -2.07, 0], [0, 0, -1.23]]}]}, "ground_state": {"method": "r²SCAN+rVV10", "program": "dft", "energy_above_hull_meV_per_atom": 2, "magnetic_order": "none"}, "notes_on_the_results": {"notes": ["Where the gap without exact exchange is narrow or closed, as it is here, HSE06's electronic permittivity can be far off."]}, "run_times": {"this_property": ["HSE06 single point (6 atoms, 75 k-points): 12 s on 16 vCPUs (AMD EPYC).", "HSE06 DFPT permittivity and Born charges with their ground state (6 atoms, 75 k-points, 1,176-point k-mesh for the field's response in a reduced basis, 1,536-point k-mesh for the sum of the electric susceptibility, 18-point k-mesh for the exact exchange in that response): 6.6 min on 32 vCPUs (AMD EPYC).", "Together these used 3.6 vCPU-hours."]}}